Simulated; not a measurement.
{"formula": "ZnCo3(P2O7)2", "space_group": "P2_1/c", "property": "magnetic ground state among collinear orders", "method": {"name": "r²SCAN+U (U = 2.3 eV on Co)", "program": "dft", "known_error": "On oxides and halides with a U in our tests, it told rightly whether a magnet has a net moment or is an antiferromagnet in 158 of 184, missed measured ordered moments by 0.3 μB on average, and gave an order to 10 of 11 that really have none. Its competing phases and elements may have used any of our builds. Put on one zero, their energies agreed within 0.13 meV per atom in nine of ten, but about one magnetic run in fifty ended in another state."}, "notes": ["The moments are spins alone, and a site's is that within a sphere whose radius is about 0.4 of its atom's shortest bond.", "A label such as Co1 counts that element's sites, in the structure's order.", "In our tests on oxides, the gap in r²SCAN with a U missed measured ones by 0.5 eV on average, and was about as often too wide as too narrow."], "caution": "Some of these results are doubtful; see the notes after them.", "values": {"magnetic_order": "antiferromagnetic", "kind_of_order_is_decided_in_this_method": true, "net_moment_μB_per_formula_unit": 0.0, "site_moments_μB": {"Co1": [2.62, -2.62], "Co2": [2.62, -2.62], "O4": [0.04, -0.04], "O6": [0.05, -0.05], "O7": [0.04, -0.04]}, "list_of_orders": [{"order": "the ground state's order (spins opposed in none of the Co1–Co2 pairs at 3.00 Å, none at 4.74 Å, all at 4.77 Å, none of the Co2–Co2 pairs at 5.14 Å and all at 5.17 Å)", "energy_meV_per_magnetic_atom": -2.2}, {"order": "spins opposed in none of the Co1–Co2 pairs at 3.00 Å, none at 4.74 Å, none at 4.77 Å, all of the Co2–Co2 pairs at 5.14 Å and none at 5.17 Å", "energy_meV_per_magnetic_atom": -1.6}, {"order": "spins opposed in none of the Co1–Co2 pairs at 3.00 Å, none at 4.74 Å, all at 4.77 Å, all of the Co2–Co2 pairs at 5.14 Å and all at 5.17 Å", "energy_meV_per_magnetic_atom": -1.4}, {"order": "parallel spins", "energy_meV_per_magnetic_atom": 0}, {"order": "spins opposed in all of the Co1–Co2 pairs at 3.00 Å, all at 4.74 Å, all at 4.77 Å, none of the Co2–Co2 pairs at 5.14 Å and none at 5.17 Å", "energy_meV_per_magnetic_atom": 2.9}]}, "structure": {"cell": {"a": 7.283, "b": 7.283, "c": 9.687, "beta": 114.02}, "sites": [["Zn", "2a", 0, 0, 0], ["Co", "2b", 0.5, 0, 0], ["Co", "4e", 0.3159, 0.1269, 0.4771], ["P", "4e", 0.0865, 0.0995, 0.6954], ["P", "4e", 0.3618, 0.7011, 0.184], ["O", "4e", 0.1229, 0.2483, 0.5988], ["O", "4e", 0.1272, 0.5599, 0.8316], ["O", "4e", 0.1596, 0.5906, 0.1515], ["O", "4e", 0.2176, 0.1265, 0.8657], ["O", "4e", 0.2955, 0.618, 0.5988], ["O", "4e", 0.4768, 0.5848, 0.116], ["O", "4e", 0.4681, 0.7122, 0.3555]], "relaxed_in": "r²SCAN+U (U = 2.3 eV on Co)", "starting_structure": "a calculated one from the Materials Project"}, "ground_state": {"method": "r²SCAN+U", "program": "dft", "energy_above_hull_meV_per_atom": 51}, "notes_on_the_results": {"notes": ["By their coarse meshes of k-points, the list's energies can be several meV off.", "Spins are parallel out to 4.74 Å, and opposed in all of the Co1–Co2 pairs at 4.77 Å and in none of the Co2–Co2 pairs at 5.14 Å. The spins form alternating (001) layers, 4.4 Å apart.", "This is the lowest state found from 20 collinear starts. The list's distances and energies, per Co, are from rougher runs with fewer k-points, on the structure relaxed from parallel spins. With the full k-points, and relaxed only where that promised a gain, this state lies 2.2 meV per Co below parallel spins. Relaxing this order promised next to no gain, so its structure is the one to which the parallel start relaxed. The list leaves out further states, from −0.2 up.", "The electrons with a U may settle in several states, and this is the lowest that a search found in this cell."]}}